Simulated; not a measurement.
{"formula": "Ta2FeCoIr2Zn2", "space_group": "P-4m2", "property": "magnetocrystalline anisotropy and orbital moments", "method": {"name": "r²SCAN with spin–orbit coupling, in the projected form, by second variation, summed by tetrahedra", "program": "dft", "known_error": "On 20 ferromagnetic metals in our tests, given their measured structures and orders, it had the measured easy direction for 16 and the anisotropy constant within a factor of two for 10, but another order can reverse its sign. r²SCAN has no unique form for spins that can tilt. On 60 random magnets with small cells, in the DFT code but with smearing, older PAW data and coarser k-meshes, the spin–orbit part in its multicollinear form, which we trust less, differed from the projected form's by a median of 21%, and had the other sign for 6. In the projected form, second variation came within 10% of self-consistent runs for 56 of the 58 of those that had both."}, "notes": ["The anisotropy is for 0 K, and includes the dipolar energy. We haven't tested the orbital moments against measurements.", "An element's sites are numbered as they come in the structure.", "The remaining notes are on the crystal's structure and ground state.", "r²SCAN puts the magnetic metals Cr, Fe and Co too low in energy beside many of their compounds, so one that has been made can seem unstable, most of all where that element is among its competing phases.", "r²SCAN can give a metal moments that are too large, or that the real one lacks, and can choose the wrong order."], "caution": "Some of these results are doubtful; see the notes after them.", "structure": {"cell": {"a": 4.31, "c": 6.087}, "sites": [["Ta", "2g", 0, 0.5, 0.2486], ["Fe", "1a", 0, 0, 0], ["Co", "1c", 0.5, 0.5, 0.5], ["Ir", "1b", 0.5, 0.5, 0], ["Ir", "1d", 0, 0, 0.5], ["Zn", "2g", 0, 0.5, 0.7487]], "relaxed_in": "r²SCAN", "starting_structure": "a calculated one from the Open Quantum Materials Database"}, "values": {"anisotropy_constant_MJ_per_m3": 0.087, "anisotropy_energy_meV_per_magnetic_atom": 0.031, "hard_axis": "[1 −1 0]", "direction_is_clear_of_the_k_point_error": false, "orbital_moments_μB": {"spins along [110]": {"Fe": 0.072, "Co": 0.05, "Ir1": 0.013, "Ir2": 0.019}, "spins along c": {"Fe": 0.076, "Co": 0.049, "Ir1": 0.014, "Ir2": 0.019}}}, "ground_state": {"method": "r²SCAN", "program": "dft", "energy_above_hull_meV_per_atom": 44, "magnetic_order": "antiferromagnetic", "kind_of_order_is_decided_in_this_method": false}, "notes_on_the_results": {"notes": ["In the calculated order, spins are opposed in half of the Co–Fe pairs at 4.31 Å and in all of the Co–Co pairs at 4.31 Å. The real crystal's pattern can be another.", "Spin–orbit coupling is added to the collinear state by second variation. In r²SCAN the spin moments within atomic spheres are Fe ±2.15, Co ±1.49, Ir1 ±0.13, Ir2 ±0.14 μB. The magnetic atoms are taken to be those of Fe and Co.", "The easiest direction comes out as [110]. Spins along c cost 0.031 meV per magnetic atom more, and along [1 −1 0], the hardest, 1.075. The barrier between the first two is K = 0.087 MJ/m³, to within about 0.105 from the k-points and how they are summed. K is too near its error, so which direction is easier isn't settled. The order has less symmetry than the crystal, and these directions are for one of its domains.", "In meV per magnetic atom, the energy along c less that along [110] is made of +0.0060 from spin–orbit coupling in second variation with smearing, +0.0252 from removing the smearing and −0.0003 from the dipolar fields between the atoms (without a sample's shape). Half the change in each element's spin–orbit energy is Ta −0.0335, Fe +0.0816, Co −0.0545, Ir −0.0020, Zn +0.0124. That splits what two elements cause together equally between them, and would add up to the first part if second order were exact. The shares leave out what removing the smearing adds, so they are at best a rough guide to which element causes the anisotropy.", "Orbital moments are means over a site's atoms, projected on orthogonalised (Löwdin) atomic orbitals, in second variation, and positive where parallel to the atom's spin.", "The elements' parts nearly cancel, so second variation may be far off a self-consistent result.", "The dipolar part is summed over the spin density of the run without spin–orbit coupling. It leaves out each atom's field on itself, taking an atom to be all the points that lie nearest to it.", "In its projected form, r²SCAN sees the spin density only along the direction that is being tested, so a tilt of the spins away from that direction has no exchange field.", "The finest k-mesh has 5,832 points. The directions' energies are summed on it by tetrahedra, which have no smearing but converge more slowly with the k-mesh. The density, the spin and orbital moments and the elements' shares have a Gaussian smearing of 0.1 eV. The PAW data and the cutoff, of 627 eV, are the defaults of the DFT code."]}, "run_times": {"this_property": ["r²SCAN single point (16 atoms, 216 k-points, spin-polarised): 44 s on 16 vCPUs (Intel Xeon).", "NumPy and SciPy, dipolar sum over the spin density: 5 s on 16 vCPUs (Intel Xeon).", "r²SCAN single point with force-theorem magnetic anisotropy, continued from the converged state, 2 runs (16 atoms, 216 k-points, spin-polarised): 9.4 min (1,728-point k-mesh for the non-self-consistent bands) and 21 min (5,832-point k-mesh for the non-self-consistent bands) on 16 vCPUs (Intel Xeon).", "Together these used 8.4 vCPU-hours."]}}